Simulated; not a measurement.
{"formula": "MnPdAl2", "space_group": "P4/mmm", "property": "magnetic ground state among collinear orders", "method": {"name": "r²SCAN", "program": "dft", "known_error": "On metals of V to Ni other than oxides and halides in our tests, it told rightly whether a magnet has a net moment or is an antiferromagnet in 82 of 96, made strong magnets' net moments 14% too large on average, and gave moments to 13 of 22 that have no magnetic order. Its competing phases and elements may have used any of our builds. Put on one zero, their energies agreed within 0.13 meV per atom in nine of ten, but about one magnetic run in fifty ended in another state."}, "notes": ["The moments are spins alone, and a site's is that within a sphere whose radius is about 0.4 of its atom's shortest bond.", "Moments that are too large can reverse the polarisation's sign, as they do in iron.", "In our tests r²SCAN made most magnetic metals' net moments too large, a few by over half. A weak moment can be several times too large, and even a large one may not be real."], "caution": "Some of these results are doubtful; see the notes after them.", "structure": {"cell": {"a": 4.176, "c": 3.246}, "sites": [["Mn", "1a", 0, 0, 0], ["Pd", "1c", 0.5, 0.5, 0], ["Al", "2e", 0, 0.5, 0.5]], "relaxed_in": "r²SCAN", "starting_structure": "a calculated one from the Alexandria database"}, "values": {"magnetic_order": "ferromagnetic", "kind_of_order_is_decided_in_this_method": true, "net_moment_μB_per_formula_unit": 3.25, "magnetisation_T": 0.67, "site_moments_μB": {"Mn": 3.39, "Al": -0.07}, "spin_polarisation_at_fermi_level_percent": -27, "list_of_orders": [{"order": "parallel spins", "energy_meV_per_magnetic_atom": 0}, {"order": "spins opposed in none of the Mn–Mn pairs at 3.25 Å and 1/4 at 4.18 Å", "energy_meV_per_magnetic_atom": 46}, {"order": "spins opposed in half of the Mn–Mn pairs at 3.25 Å and none at 4.18 Å", "energy_meV_per_magnetic_atom": 79}, {"order": "spins opposed in all of the Mn–Mn pairs at 3.25 Å and none at 4.18 Å", "energy_meV_per_magnetic_atom": 81}]}, "ground_state": {"method": "r²SCAN", "program": "dft", "energy_above_hull_meV_per_atom": 52}, "notes_on_the_results": {"notes": ["By their coarse meshes of k-points, the list's energies can be several meV off.", "The polarisation is averaged over about 0.1 eV, and is negative since it favours the minority spin.", "Another structure of this formula, one built by analogy with a form of MnNiAl₂, in space group P4/mmm too but with its atoms arranged differently, lies 19 meV per atom below the crystal.", "This is the lowest state found from 14 collinear starts. The list's distances and energies, per Mn, are from rougher runs with fewer k-points, on the structure relaxed from parallel spins. With the two compared states relaxed and with the full k-points, the best other state of short period (spins opposed in all of the pairs at 3.25 Å and none at 4.18 Å) lies 64 meV per Mn higher. An order that turns over less often, as with two layers up and two down, or unevenly, as with one spin in four, lies closer to parallel spins, at +47 meV per Mn with the full k-points, but isn't counted as the best other state. The list leaves out further states, from +83 up."]}}